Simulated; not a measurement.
{"step": "CNH2* → NH2* + C*", "face": "Ir(111)", "about": "Part of a network of reactions for the thermal atomic layer deposition of Ir on itself. The slab was cut from the crystal at rev-vdW-DF2's lattice (a = 3.859 Å), and is 11.1 Å thick, with its lowest 67% of atoms held. In rev-vdW-DF2's tests of this slab with Cl, CO and an adatom, a finer k-mesh than the energies' moved an energy of adsorption by up to 0.02 eV (1.0%), a wider cell (where the site was the same) by 0.05 eV (2.3%), and more held layers by 0.06 eV (2.9%), where the percentages are of those energies' mean size.", "method": "Plane-wave PAW DFT in our DFT code. rev-vdW-DF2 made the structures and vibrations, from starts that learned potentials proposed, and r²SCAN+rVV10, optB88-vdW and RPBE are single points on those structures. optB88-vdW is close kin to rev-vdW-DF2, so their agreement shows little, and RPBE has no dispersion, so it binds large fragments too weakly. A star marks what is adsorbed. Each fragment is alone in its cell on a clean face, where a film that grows is crowded and rough. Energies are electronic, with no zero-point energy unless they say so. The slab is Ir96, with its lowest 64 atoms held, in a cell of 1.03 nm² by 27.5 Å, with a dipole correction. Its k-mesh is 2×2 shifted for structures and 3×3 shifted for energies, which are extrapolated from a Gaussian smearing of 0.2 eV. Each energy had a search for lower electronic states. rev-vdW-DF2's also tested for a magnet, and the other methods have spin only where it found one. Wavenumbers are with the slab held still, so by the reduced mass the stretch of a bond to one of its atoms is too low, by up to about half where that atom is much the lighter. Reactants and products are each at their lowest found, and apart, from runs that aren't among those timed here. Atoms count as bonded within 1.22 times the sum of their covalent radii plus 0.1 Å, and hollows of different stacking aren't told apart.", "search": "The learned potential PET-MAD began 18 scans and 40 guesses with the bonds half made, and refined the lowest, which it also tried at 24 other places. Another learned potential climbed from 32 copies of the lowest tops. DFT tried 2 of the lowest paths, and a lower one may exist. Moves between sites and conformers are taken to be faster than the step. One calculator jumped between all these structures, which is the likely cause of any warning on its trajectory's energy.", "known_errors": ["Against 15 barriers of small molecules on Ru, Rh, Ir and NiAl, derived from measurements (three are those of functionals that match molecular beams, one of them RPBE), the mean absolute error was 0.41 eV (46% of the mean size) in rev-vdW-DF2, 0.50 (55%) in r²SCAN+rVV10, 0.35 (39%) in optB88-vdW and 0.16 (18%) in RPBE. On average rev-vdW-DF2 put the 7 from the gas 0.56 eV (77%) too low, the 5 splittings on the surface 0.29 eV (31%) too low and the 3 recombinations 0.28 eV (22%) too high. In rev-vdW-DF2, 29 differences between them of over 0.2 eV (0.87 on average) were 58% off, and 86% had the right sign. So rev-vdW-DF2 missed our pass mark (0.2 eV and 25%, with differences under 50% off and 85% right in sign). RPBE met it. Trends between faces are barely tested. No measured case had a halogen, a precursor or a large ligand, or was on Mo or a silicide.", "A random 162 steps were searched again on PET-MAD alone, about three times as hard and from another seed. In rev-vdW-DF2 its top was over 0.1 eV lower (about 14% of a typical barrier) in 24, and that much higher in 11. Only 10 of the lower ones were converged saddles that lead to the products, and those were at most 0.5 eV lower.", "As a test of the program alone, VASP made r²SCAN+rVV10 single points on the same structures for 1099 steps of smaller fragments without spin. Its barriers differed from our DFT code's by a mean 0.004 eV (0.6% of their mean size), and by at most 0.03."], "outcome": "The top is a saddle that was converged on DFT's forces, with a negative curvature along its mode. DFT relaxations from its two sides gave the structures before and after it. Those could stop at 0.05 eV/Å, so either may be a shelf and no true minimum.", "top_above_the_reactants_eV": {"rev-vdW-DF2": 1.8, "r²SCAN+rVV10": 1.77, "optB88-vdW": 1.81, "RPBE": 1.91, "range": "0.14 eV, 8% of their mean size (0.04 eV without RPBE)"}, "reaction_energy_eV": {"rev-vdW-DF2": 0.41, "r²SCAN+rVV10": 0.25, "optB88-vdW": 0.45, "RPBE": 0.62, "range": "0.37 eV, 86% of their mean size (0.20 eV without RPBE)", "signs": "agree"}, "rates": {"about": "By transition-state theory, at kT/h over the highest in free energy of the top and the two sides, with no tunnelling, diffusion or count of equivalent paths. Where two fragments meet, a constant is per site, and is to be multiplied by both coverages. The adsorbate's atoms vibrate harmonically on a rigid slab, with imaginary modes and those under 50 cm⁻¹ raised to that, which understates the entropy of what is loosely bound.", "°C": [200, 300, 400], "forward": {"rev-vdW-DF2_zero_point_change_to_the_top_eV": -0.05, "rev-vdW-DF2_prefactor_over_the_top_at_300_°C_per_s": "2.9e+12", "log10_rate_constant_per_s": {"rev-vdW-DF2": [-6.2, -2.9, -0.6], "r²SCAN+rVV10": [-5.9, -2.7, -0.4], "optB88-vdW": [-6.3, -3.0, -0.7], "RPBE": [-7.3, -3.8, -1.4], "range": [1.4, 1.1, 1.0], "range_without_RPBE": [0.4, 0.3, 0.3]}}, "backward": {"rev-vdW-DF2_zero_point_change_to_the_top_eV": -0.07, "rev-vdW-DF2_prefactor_over_the_top_at_300_°C_per_s": "2.8e+13", "log10_rate_constant_per_s": {"rev-vdW-DF2": [-0.7, 1.8, 3.6], "r²SCAN+rVV10": [-2.1, 0.7, 2.6], "optB88-vdW": [-0.4, 2.1, 3.9], "RPBE": [0.4, 2.7, 4.4], "range": [2.5, 2.0, 1.8], "range_without_RPBE": [1.7, 1.4, 1.3]}}}, "in_rev-vdW-DF2": {"apart": {"CNH2*": "C to 3 Ir", "C*": "C to 3 Ir", "NH2*": "N to 2 Ir"}, "along_the_path": {"before": {"eV_against_the_top_on_the_structures_mesh": -1.79, "parting_C1–N2_Å": 1.35, "bonded": "C to 3 Ir"}, "top": {"eV_against_the_top_on_the_structures_mesh": 0.0, "parting_C1–N2_Å": 2.21, "bonded": "C to 3 Ir; N to 1 Ir"}, "after": {"eV_against_the_top_on_the_structures_mesh": -1.18, "parting_C1–N2_Å": 3.15, "bonded": "C to 3 Ir; N to 2 Ir"}}, "at_the_top": {"bonds_to_the_slab_Å": {"C1–Ir(s)": [1.92, 1.92, 2.03], "N2–Ir(s)": [2.07]}, "own_bonds_Å": {"N2–H3": 1.02, "N2–H4": 1.02}, "bader_charge_e": -0.55, "bader_charges_e": {"C1": -0.41, "N2": -0.9, "H3": 0.38, "H4": 0.38}, "work_function_eV": {"clean": 5.75, "with_it": 5.31}, "d_band_centre_of_the_bonded_atoms_when_clean_eV": -2.13, "largest_move_of_a_slab_atom_Å": 0.15, "wavenumbers_cm-1": "278i 117 279 358 411 513 591 635 828 1468 3380 3503", "structure_Å": "C1 0.00 0.00 1.12; N2 0.01 1.94 2.19; H3 0.85 1.64 2.68; H4 -0.84 1.65 2.70; Ir(s) -1.46 -0.69 0.07; Ir(s) 1.45 -0.70 0.08; Ir(s) -0.01 1.78 0.13"}}, "run_times": ["a search for a fragment's poses with the learned potential PET-MAD (100 atoms): 194 s on 16 vCPUs (AMD EPYC).", "a search for a step's saddles with the learned potential PET-MAD (100 atoms): 767 s on 16 vCPUs (AMD EPYC).", "rev-vdW-DF2 search for a saddle and its ends in our DFT code, with the learned potential PET-MAD choosing the steps (100 atoms): 1,351 s on 16 vCPUs (AMD EPYC).", "rev-vdW-DF2 relaxation of a slab in our DFT code (96 atoms): 58 s on 16 vCPUs (AMD EPYC).", "rev-vdW-DF2 single point on a slab in our DFT code, with a search for lower electronic states, 3 runs (96 to 100 atoms): 30 to 669 s each on 16 vCPUs (AMD EPYC).", "r²SCAN+rVV10 single point on a slab in our DFT code, with a search for lower electronic states, 2 runs (96 to 100 atoms): 206 to 363 s each on 16 vCPUs (AMD EPYC).", "optB88-vdW single point on a slab in our DFT code, with a search for lower electronic states, 2 runs (96 to 100 atoms): 52 to 134 s each on 16 vCPUs (AMD EPYC).", "RPBE single point on a slab in our DFT code, with a search for lower electronic states, 2 runs (96 to 100 atoms): 39 to 94 s each on 16 vCPUs (AMD EPYC).", "searches for saddles and their ends with a learned potential, and not DFT (100 atoms): 17 s on one shared H100.", "rev-vdW-DF2 force constants of an adsorbate by finite differences in our DFT code (100 atoms): 794 s on 16 vCPUs (AMD EPYC)."]}